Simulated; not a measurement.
{"formula": "Ag3Zn5", "space_group": "Cmmm", "property": "Bader charges", "method": {"name": "r²SCAN, with Bader's analysis of the density", "program": "our DFT code", "known_error": "In our tests on over 100 crystals, our DFT code's and VASP's mean charges of an element differed by 0.01 e in the median, and by about 0.3 e at most, in perchlorates, where our DFT code's match a calculation with all the electrons."}, "notes": ["Sites are numbered by element in the order of the structure's list, and are given only where an element's atoms differ by 0.05 e or more.", "A Bader charge is not an oxidation state: in a salt it's usually smaller, and in an alloy it also counts how the atoms share the space.", "Our own script averages the atoms' charges, and gives any maximum of the density on a bond between two like atoms of a non-metal or metalloid to those atoms.", "Electrons between the atoms, as in an electride, count as an atom's unless the density has a maximum there."], "values": {"mean_charges_e": {"Ag": -0.31, "Zn": 0.18}, "charges_of_unlike_sites_e": {"Zn1": 0.12, "Zn2": 0.2, "Zn3": 0.2}, "mean_basin_volumes_Å3": {"Ag": 17.6, "Zn": 13.7}}, "structure": {"cell": {"a": 7.614, "b": 7.983, "c": 3.998}, "sites": [["Ag", "2a", 0, 0, 0], ["Ag", "4j", 0, 0.2604, 0.5], ["Zn", "2b", 0.5, 0, 0], ["Zn", "4e", 0.25, 0.25, 0], ["Zn", "4h", 0.2457, 0, 0.5]], "relaxed_in": "r²SCAN", "starting_structure": "a calculated one from the Alexandria database"}, "ground_state": {"method": "r²SCAN", "program": "our DFT code", "energy_above_hull_meV_per_atom": 35, "magnetic_order": "none"}, "run_times": {"this_property": ["Our DFT code, r²SCAN single point with Bader charges (8 atoms, 800 k-points): 30 s on 4 vCPUs (Intel Xeon)."]}}